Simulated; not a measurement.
{"formula": "MnRh4Ge2", "space_group": "R-3m", "property": "Bader charges", "method": {"name": "r²SCAN, with Bader's analysis of the density", "program": "our DFT code", "known_error": "In our tests on over 100 crystals, our DFT code's and VASP's mean charges of an element differed by 0.01 e in the median, and by about 0.3 e at most, in perchlorates, where our DFT code's match a calculation with all the electrons."}, "notes": ["Sites are numbered by element in the order of the structure's list, and are given only where an element's atoms differ by 0.05 e or more.", "A Bader charge is not an oxidation state: in a salt it's usually smaller, and in an alloy it also counts how the atoms share the space.", "Our own script averages the atoms' charges, and gives any maximum of the density on a bond between two like atoms of a non-metal or metalloid to those atoms.", "Electrons between the atoms, as in an electride, count as an atom's unless the density has a maximum there.", "The remaining notes are on the crystal's structure and ground state.", "r²SCAN can give a metal moments that are too large, or that the real one lacks, and can choose the wrong order."], "structure": {"cell": {"a": 4.153, "c": 20.403}, "sites": [["Mn", "3a", 0, 0, 0], ["Rh", "6c", 0, 0, 0.1257], ["Rh", "6c", 0, 0, 0.3764], ["Ge", "6c", 0, 0, 0.2466]], "relaxed_in": "r²SCAN", "starting_structure": "a calculated one from the Alexandria database"}, "values": {"mean_charges_e": {"Mn": 0.9, "Rh": -0.44, "Ge": 0.42}, "charges_of_unlike_sites_e": {"Rh1": -0.34, "Rh2": -0.53}, "mean_basin_volumes_Å3": {"Mn": 9.3, "Rh": 16.8, "Ge": 12.6}}, "ground_state": {"method": "r²SCAN", "program": "our DFT code", "energy_above_hull_meV_per_atom": 6, "magnetic_order": "antiferromagnetic"}, "run_times": {"this_property": ["Our DFT code, r²SCAN single point with Bader charges (14 atoms, 432 k-points, spin-polarised): 24 s on 16 vCPUs (AMD EPYC)."]}}